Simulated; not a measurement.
{"formula": "Sr3Ir2Ga3", "space_group": "Cmcm", "property": "orbital make-up of the electronic states", "method": {"name": "r²SCAN, with Löwdin's projections of the states", "program": "our DFT code", "known_error": "In our tests on 61 crystals, our DFT code and VASP agreed within 0.05 eV on a centre and 1 point on a share nine times in ten, but another choice of orbitals often changes a share by 10 to 60% of itself, and typically moves a centre by 0.1 eV, or by 0.3 for an early metal's d and 0.7 for a metal's p."}, "notes": ["Our DFT code projects the states on free atoms' orbitals, made orthogonal by Löwdin's method, and our own script averages over energy, so counts and shares are approximate.", "A shell's centre is the mean energy of the middle 80% of its filled states, over all its element's atoms, and its marks are the means around their 10% and 90% points. Its count includes its share of the bonds, so a formally empty shell has one too.", "Energies are from the Fermi level, and states are counted down to −12 eV, or −17 for Ga 4s and Ga 4p. A shell may have gaps between its marks, so its centre is a mean and needn't be a level. Weight in a distant band can pull a mark far out, and the centre too.", "Densities of states are of both spins, and are converged to about 5%, except beside narrow peaks and in dips. Those at the Fermi level are averaged over about 0.1 eV, so beside a steep edge they take in its tail.", "The rest of the states lies in shells that aren't named, such as most elements' outer s, or in no orbital, as between the atoms. Most metals' empty p shells aren't projected on, so their neighbours' counts and shares take in part of that weight.", "The empty d shell of Sr is projected on for the shares, and not for the counts.", "The d shell of Sr is wide enough to take in part of the neighbours' states, so its weight at the Fermi level can be too high.", "These states are calculated without spin–orbit coupling, which would split Ir 5d."], "caution": "The crystal's structure or ground state is in some doubt; see the notes after the results.", "values": {"filled_shells": {"Ir 5d": {"electrons_per_atom": 8.3, "centre_eV": -2.4, "lower_mark_eV": -3.9, "upper_mark_eV": -1.2}, "Ga 4s": {"electrons_per_atom": 1.5, "centre_eV": -6.39, "lower_mark_eV": -8.2, "upper_mark_eV": -2.2}, "Ga 4p": {"electrons_per_atom": 2.4, "centre_eV": -2.47, "lower_mark_eV": -4.9, "upper_mark_eV": -0.4}}, "states_at_the_fermi_level_per_eV_per_atom": 0.62, "mean_states_per_eV_per_atom_in_ranges_from_the_fermi_level": {"−1.5 to 0 eV": 0.48, "−0.3 to 0 eV": 0.56, "0 to 0.3 eV": 0.69, "0 to 1.5 eV": 0.59}, "shares_at_the_fermi_level_percent": {"Ga 4p": 38, "Sr 4d": 29, "Ir 5d": 22, "Ga 4s": 2, "the rest": 9}, "states_at_the_fermi_level_per_eV_per_atom_of_its_element": {"Sr 4d": 0.47, "Ir 5d": 0.54, "Ga 4s": 0.037, "Ga 4p": 0.63}}, "structure": {"cell": {"a": 4.325, "b": 11.637, "c": 15.489}, "sites": [["Sr", "4c", 0, 0.1355, 0.25], ["Sr", "8f", 0, 0.4347, 0.1046], ["Ir", "8f", 0, 0.2763, 0.6079], ["Ga", "4c", 0, 0.8294, 0.25], ["Ga", "8f", 0, 0.167, 0.0377]], "relaxed_in": "r²SCAN", "starting_structure": "a calculated one from the Open Quantum Materials Database"}, "ground_state": {"method": "r²SCAN", "program": "our DFT code", "energy_above_hull_meV_per_atom": 21, "magnetic_order": "none"}, "notes_on_the_results": {"notes": ["Within 1.5 eV of the Fermi level the density of states, per eV and atom and averaged over about 0.1 eV, is highest (0.83) at the lower end of that range. Within 1.5 eV of the Fermi level it is lowest (0.32) at −1.10 eV.", "The remaining notes are on the crystal's structure and ground state.", "The crystal lies 21 meV per atom above another structure of this formula, one from Alexandria in space group Pnma."]}, "run_times": {"this_property": ["Our DFT code, r²SCAN single point with density of states, 2 runs (16 atoms, 243 k-points, 1,280-point k-mesh for the density of states): 1.8 to 2.5 min each on 16 vCPUs (Intel Xeon).", "Of these, the runs added for the analysis of the shells (methods run: r²SCAN) used 39 vCPU-minutes.", "Of these, the runs added for the analysis of the Fermi level (methods run: r²SCAN) used 29 vCPU-minutes.", "A calculation may also rest on runs that weren't added for it."]}}